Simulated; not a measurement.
{"formula": "AgZn3(CO3)4", "space_group": "C2", "property": "electric field gradients and quadrupole couplings", "method": {"name": "r²SCAN", "program": "dft", "known_error": "In our tests on 74 crystals, none a known magnet or with a U, 83 quadrupole couplings lay typically 10% from the measured ones, but small ones can be far off, and in four salts with nearly degenerate d orbitals Fe's Mössbauer splittings were mostly 1.6 to 3 times too large."}, "notes": ["The gradients are for atoms at rest. Vzz is the tensor's principal value of largest size. A coupling is the size of eQVzz/h, for the isotope's tabulated quadrupole moment Q (Stone, IAEA, INDC(NDS)-0833, 2021). A site's number counts its element's sites in the structure's order.", "The gradients are those of the magnetic state, whose order, uneven filling of the orbitals or slight distortion can give a site a gradient or an asymmetry that the structure's symmetry forbids. Where it makes a site's atoms differ, the largest is given. An NQR line leaves out the hyperfine field of that order, which would split it.", "The remaining notes are on the crystal's structure and ground state.", "r²SCAN can choose the wrong magnetic order, or give one to a crystal that really has none."], "caution": "Some of these results are doubtful; see the notes after them.", "values": {"sites": {"Ag": {"Vzz_1e21_V_per_m2": -11.3, "asymmetry": 0.42}, "Zn1": {"Vzz_1e21_V_per_m2": -0.99, "asymmetry": 0.4, "Vzz_axis": "at 51° to its shortest bond (to O)", "isotope": "67Zn", "quadrupole_coupling_size_MHz": 2.93, "highest_NQR_line_MHz": 0.852}, "Zn2": {"Vzz_1e21_V_per_m2": -1.12, "asymmetry": 0.41, "Vzz_axis": "at 25° to its shortest bond (to O)", "isotope": "67Zn", "quadrupole_coupling_size_MHz": 3.3, "highest_NQR_line_MHz": 0.961}, "C1": {"Vzz_1e21_V_per_m2": 2.84, "asymmetry": 0.14}, "C2": {"Vzz_1e21_V_per_m2": 2.94, "asymmetry": 0.0}, "C3": {"Vzz_1e21_V_per_m2": 2.86, "asymmetry": 0.21}, "O1": {"Vzz_1e21_V_per_m2": -12.8, "asymmetry": 0.93, "isotope": "17O", "quadrupole_coupling_size_MHz": 7.93, "highest_NQR_line_MHz": 2.12}, "O2": {"Vzz_1e21_V_per_m2": 11.9, "asymmetry": 1.0, "isotope": "17O", "quadrupole_coupling_size_MHz": 7.37, "highest_NQR_line_MHz": 1.95}, "O3": {"Vzz_1e21_V_per_m2": -12.8, "asymmetry": 0.94, "isotope": "17O", "quadrupole_coupling_size_MHz": 7.9, "highest_NQR_line_MHz": 2.11}, "O4": {"Vzz_1e21_V_per_m2": 11.4, "asymmetry": 0.95, "isotope": "17O", "quadrupole_coupling_size_MHz": 7.07, "highest_NQR_line_MHz": 1.89}, "O5": {"Vzz_1e21_V_per_m2": 11.7, "asymmetry": 0.87, "isotope": "17O", "quadrupole_coupling_size_MHz": 7.22, "highest_NQR_line_MHz": 1.95}, "O6": {"Vzz_1e21_V_per_m2": 12.0, "asymmetry": 0.88, "isotope": "17O", "quadrupole_coupling_size_MHz": 7.44, "highest_NQR_line_MHz": 2.0}, "O7": {"Vzz_1e21_V_per_m2": -11.5, "asymmetry": 0.95, "isotope": "17O", "quadrupole_coupling_size_MHz": 7.14, "highest_NQR_line_MHz": 1.9}}}, "structure": {"cell": {"a": 7.544, "b": 9.538, "c": 6.074, "beta": 111.56}, "sites": [["Ag", "2a", 0, 0, 0], ["Zn", "2a", 0, 0.4287, 0], ["Zn", "4c", 0.2295, 0.737, 0.5351], ["C", "2b", 0, 0.0052, 0.5], ["C", "2b", 0, 0.4671, 0.5], ["C", "4c", 0.2295, 0.6998, 0.0417], ["O", "2b", 0, 0.6017, 0.5], ["O", "2b", 0, 0.8721, 0.5], ["O", "4c", 0.0673, 0.3997, 0.3649], ["O", "4c", 0.0803, 0.0729, 0.3785], ["O", "4c", 0.1774, 0.766, 0.1881], ["O", "4c", 0.2035, 0.265, 0.0952], ["O", "4c", 0.2189, 0.5636, 0.0276]], "relaxed_in": "r²SCAN", "starting_structure": "a calculated one from the Alexandria database"}, "ground_state": {"method": "r²SCAN", "program": "dft", "energy_above_hull_meV_per_atom": 35, "magnetic_order": "antiferromagnetic", "kind_of_order_is_decided_in_this_method": false}, "notes_on_the_results": {"notes": ["Where the asymmetry is near 1, Vzz's sign and axis say little.", "The remaining notes are on the crystal's structure and ground state.", "The crystal's relaxation began in space group R32 with 20 atoms in the primitive cell, and didn't keep that symmetry.", "The magnetic order is undecided, since the states that were compared may fill their orbitals differently.", "Against the structure on which the magnetic orders were first compared, the lowest one's relaxation shifts atoms by up to 0.25 Å.", "Without a U, the gap in r²SCAN of a compound with moments on an open d shell can be several times too narrow."]}, "run_times": {"this_property": ["r²SCAN single point with electric field gradients (40 atoms, 108 k-points, spin-polarised): 1.8 min on 16 vCPUs (AMD EPYC)."]}}